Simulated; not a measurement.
{"material": "amorphous SiO₂/largely crystalline HfO₂ with an oxide layer of 75% Sr and 25% B", "family": "dipole layers between amorphous silica and largely crystalline hafnia", "design": {"dopant": "B", "codopant": "Sr", "share": 75}, "added_cations_1e14_per_cm2": {"B": 1.81, "Sr": 5.44}, "method": "Learned potentials made this structure. NEP89 quenched the two films, and PET-MAD relaxed them, and then, with every mass set to 25 u, melted the middle of the stack at 5000 K, held it at 3200 K for 4.5 ps, cooled it to 1400 K in 9 ps and then to 100 K, and relaxed it. r²SCAN at 500 eV (PAW, Γ point, dipole correction) then relaxed it for up to 12 steps, towards 0.12 eV/Å. Atoms tagged 0 stayed where the potentials put them, and those tagged 2 moved as one body. The undoped stacks' and crystalline oxides' values were calculated beforehand in the DFT code, with the same PAW files. A threshold shift is the vacuum step of a blank, which is the same stack with a layer of HfO₂, less this stack's.", "check_against_measurements": "This method missed its check: for six elements, differences between mean shifts were 0.32 V off, where 0.25 was allowed and predicting no change gives 0.44. That supports a large change's direction, and not its size. The other quantities are unchecked. No measured shift was compared for B. Measured with Sr alone, in other stacks: the most negative of five caps of unknown dose (Kirsch et al., Applied Physics Letters, 2008), whose shifts were 0.25 to 0.6 V in size (Sivasubramani et al., VLSI Symposium 2007).", "limits": "There is no silicon channel, gate metal or fixed charge, and the layer was put at the interface by hand. The potentials have no explicit long-range electrostatics. PET-MAD's energies favour large dipoles more than r²SCAN's do, so it probably exaggerates differences between layers. The slab's free faces can set its gap. The melt's height is fixed by an assumed volume for each oxide, which the added thickness mostly repeats.", "note": "This is one small glass. Its step scatters from glass to glass by 0.6 to 1.2 V, depending on the layer, so only the mean of many is a prediction. A state's shares are as the DFT code divides it among the atoms, and another division would give other shares.", "zero_of_the_shifts": "The blank only adds HfO₂ to HfO₂, which should shift nothing, yet its vacuum step lies 0.26 ± 0.05 V from that of the stack with no layer, for an unknown cause. So the zero of these shifts is unsure by about that much, and those from the blank were mostly more negative than the measured ones.", "threshold_shift_of_all_cells_V": {"mean": -0.932, "standard_error": 0.089, "cells": 127, "mean_from_the_stack_with_no_layer": -0.661}, "r2SCAN": {"vacuum_step_hafnia_less_silica_eV": 0.683, "slab_gap_eV": 3.391, "highest_filled_state_shares": {"Si": 0.0, "O": 0.96, "Hf": 0.04, "Sr": 0.0, "B": 0.0}, "lowest_empty_state_shares": {"Si": 0.31, "O": 0.65, "Hf": 0.0, "Sr": 0.03, "B": 0.0}, "threshold_shift_V": -2.766, "largest_force_left_eV_per_angstrom": 0.098, "dopants": {"B": {"effective_coordination_number": 2.86, "oxygen_bond_angstrom": 1.366, "share_of_its_oxygens_on_Si": 0.33, "share_of_its_oxygens_on_Hf": 0.67}, "Sr": {"effective_coordination_number": 5.25, "oxygen_bond_angstrom": 2.548, "share_of_its_oxygens_on_Si": 0.38, "share_of_its_oxygens_on_Hf": 0.72}}, "Si_O_Si_bridges": 43, "oxygens_on_one_Si": 10, "O_O_bonds": 0}, "structure_from_the_learned_potentials": {"cell_angstrom": [10.5, 10.5, 29.0], "elements": "Si Si Si O O Si O Si O O O O O Si O Si O Si O O O Si O O Si O O O O O Si Si Si O Si Si O Si O O O O Si O Si O O O O O Si Si O O O Si Si O O O Si O O Si O O O O O O O O Hf O O O Hf O O O O O O O O O O O Hf Hf O O O O Hf O Hf Hf Hf Hf Hf O O O O Hf O Hf O Hf Hf O O O O Hf O O Hf O Hf Hf Hf O O Hf Hf O Hf Hf O O O O Hf O O O O O O O O O O Sr O O Sr O B O O Sr O O Sr B Sr Sr O", "tags": "10000010011110101010001000001111110011000001101000111111111011110110100012221221221222211111122111212121121212221121112221122111221221211122122111111111111111111", "positions_angstrom": [[4.927, 6.113, 11.945], [4.351, 6.326, 8.86], [2.448, 8.462, 8.012], [2.838, 4.144, 6.172], [7.627, 9.33, 5.314], [5.653, 1.527, 7.761], [5.37, 0.547, 9.0], [7.677, 0.293, 6.008], [6.146, 0.677, 6.442], [0.004, 3.008, 12.472], [7.899, 6.468, 14.31], [4.148, 6.161, 10.489], [5.138, 7.638, 12.404], [7.079, 5.138, 6.114], [10.043, 9.449, 9.414], [1.261, 4.443, 6.421], [0.567, 1.603, 9.264], [0.442, 7.311, 6.362], [4.285, 9.544, 10.859], [1.574, 8.473, 6.628], [0.241, 3.421, 5.62], [9.214, 2.897, 5.936], [7.96, 3.165, 12.095], [8.537, 1.519, 5.277], [8.112, 7.9, 5.944], [5.745, 7.101, 8.702], [7.882, 7.853, 7.565], [10.353, 6.924, 7.813], [9.786, 3.808, 10.043], [5.54, 10.129, 13.169], [0.078, 7.887, 9.208], [10.176, 0.449, 10.062], [8.877, 6.701, 11.267], [1.881, 3.51, 10.316], [7.291, 6.694, 8.554], [4.309, 4.074, 6.85], [5.611, 3.054, 13.606], [8.513, 7.961, 13.898], [3.362, 9.729, 8.36], [4.557, 2.524, 7.162], [8.149, 4.062, 5.552], [8.451, 0.153, 7.426], [8.473, 1.536, 8.294], [10.304, 7.049, 10.563], [4.009, 10.492, 9.613], [7.405, 5.312, 7.706], [1.635, 8.202, 9.366], [3.285, 7.091, 7.926], [7.002, 2.208, 8.364], [9.685, 7.836, 5.51], [4.522, 9.142, 12.413], [9.355, 3.752, 11.619], [7.908, 6.535, 10.007], [3.916, 5.327, 13.029], [10.291, 0.458, 11.69], [0.535, 1.492, 12.834], [2.738, 2.362, 11.084], [8.691, 1.091, 9.845], [2.054, 1.518, 12.28], [4.376, 4.826, 8.284], [4.079, 3.661, 13.309], [6.312, 5.336, 12.141], [3.968, 3.095, 11.787], [0.647, 3.326, 9.275], [0.984, 4.418, 8.041], [3.159, 1.289, 9.977], [3.056, 8.989, 13.123], [9.368, 2.627, 7.534], [8.438, 7.91, 12.217], [7.318, 6.586, 5.379], [1.026, 5.926, 5.784], [5.529, 4.662, 5.924], [0.797, 2.765, 19.498], [3.731, 6.405, 21.9], [6.218, 1.158, 23.659], [3.731, 9.904, 21.902], [6.815, 6.322, 16.432], [6.261, 6.405, 21.702], [1.014, 6.401, 21.723], [4.986, 4.725, 20.066], [6.217, 4.656, 23.657], [3.419, 1.151, 23.72], [4.728, 8.133, 20.046], [8.658, 8.152, 23.723], [0.973, 4.651, 23.68], [6.218, 8.161, 23.652], [8.988, 2.898, 21.908], [2.68, 7.712, 15.072], [6.043, 6.585, 19.498], [3.973, 9.909, 19.386], [7.35, 8.088, 19.322], [8.685, 4.781, 16.166], [3.79, 9.86, 15.206], [6.26, 9.912, 21.698], [2.27, 6.402, 23.303], [4.702, 10.305, 17.643], [9.066, 7.955, 18.431], [7.267, 4.544, 13.734], [10.105, 1.15, 22.203], [5.908, 9.703, 15.346], [7.511, 9.903, 23.287], [2.346, 4.042, 19.22], [1.015, 9.903, 21.722], [2.312, 8.927, 18.985], [5.195, 6.328, 17.707], [2.27, 2.9, 23.302], [10.01, 4.325, 19.885], [10.102, 4.649, 22.205], [10.342, 8.185, 20.08], [7.511, 6.402, 23.29], [2.27, 9.902, 23.303], [8.987, 9.9, 21.906], [4.978, 1.229, 19.897], [10.454, 2.801, 17.69], [6.262, 2.901, 21.7], [10.035, 6.26, 15.839], [9.996, 9.713, 17.969], [7.617, 5.679, 18.438], [7.51, 2.899, 23.289], [3.418, 8.152, 23.719], [4.849, 4.654, 22.184], [8.868, 4.102, 18.134], [4.031, 3.082, 19.521], [1.015, 2.896, 21.721], [3.733, 2.903, 21.904], [6.04, 1.401, 17.707], [0.709, 9.986, 19.537], [7.811, 9.367, 14.272], [4.848, 8.156, 22.181], [4.85, 1.154, 22.183], [0.28, 1.045, 14.31], [0.974, 8.153, 23.68], [8.657, 4.649, 23.721], [10.446, 6.438, 17.79], [10.104, 8.152, 22.205], [7.13, 0.028, 16.732], [10.207, 1.158, 20.113], [5.461, 1.58, 15.556], [0.974, 1.154, 23.68], [8.66, 1.148, 23.722], [1.114, 5.494, 15.089], [8.988, 6.402, 21.911], [3.417, 4.654, 23.718], [5.776, 7.831, 15.603], [3.172, 3.328, 14.54], [1.542, 6.816, 13.151], [10.075, 7.761, 14.303], [7.536, 2.472, 14.674], [3.529, 5.584, 15.864], [9.222, 5.343, 12.124], [6.187, 2.349, 14.717], [4.521, 2.788, 17.661], [8.433, 7.606, 16.554], [9.291, 0.97, 16.293], [7.612, 2.577, 18.073], [2.291, 1.121, 19.288], [7.612, 0.748, 12.465], [3.157, 8.838, 14.575], [1.784, 6.511, 19.477], [2.95, 1.474, 16.055], [5.995, 4.938, 15.214]]}, "structure_after_r2SCAN": {"cell_angstrom": [10.5, 10.5, 29.0], "elements": "Si Si Si O O Si O Si O O O O O Si O Si O Si O O O Si O O Si O O O O O Si Si Si O Si Si O Si O O O O Si O Si O O O O O Si Si O O O Si Si O O O Si O O Si O O O O O O O O Hf O O O Hf O O O O O O O O O O O Hf Hf O O O O Hf O Hf Hf Hf Hf Hf O O O O Hf O Hf O Hf Hf O O O O Hf O O Hf O Hf Hf Hf O O Hf Hf O Hf Hf O O O O Hf O O O O O O O O O O Sr O O Sr O B O O Sr O O Sr B Sr Sr O", "tags": "10000010011110101010001000001111110011000001101000111111111011110110100012221221221222211111122111212121121212221121112221122111221221211122122111111111111111111", "positions_angstrom": [[4.941, 6.208, 11.902], [4.351, 6.326, 8.86], [2.448, 8.462, 8.012], [2.838, 4.144, 6.172], [7.627, 9.33, 5.314], [5.653, 1.527, 7.761], [5.384, 0.524, 8.982], [7.677, 0.293, 6.008], [6.146, 0.677, 6.442], [0.024, 3.067, 12.431], [7.714, 6.663, 14.121], [4.114, 6.213, 10.463], [5.174, 7.755, 12.274], [7.079, 5.138, 6.114], [10.059, 9.487, 9.4], [1.261, 4.443, 6.421], [0.54, 1.641, 9.272], [0.442, 7.311, 6.362], [4.153, 9.646, 10.852], [1.574, 8.473, 6.628], [0.241, 3.421, 5.62], [9.214, 2.897, 5.936], [7.958, 3.232, 12.099], [8.537, 1.519, 5.277], [8.112, 7.9, 5.944], [5.745, 7.101, 8.702], [7.882, 7.853, 7.565], [10.353, 6.924, 7.813], [9.748, 3.86, 10.036], [5.332, 10.269, 13.139], [0.07, 7.914, 9.214], [10.17, 0.477, 10.084], [8.837, 6.768, 11.267], [1.844, 3.584, 10.291], [7.291, 6.694, 8.554], [4.309, 4.074, 6.85], [5.543, 3.155, 13.492], [8.353, 8.158, 13.762], [3.362, 9.729, 8.36], [4.557, 2.524, 7.162], [8.149, 4.062, 5.552], [8.451, 0.153, 7.426], [8.473, 1.536, 8.294], [10.282, 7.11, 10.578], [3.978, 10.557, 9.58], [7.405, 5.312, 7.706], [1.633, 8.2, 9.36], [3.285, 7.091, 7.926], [7.002, 2.208, 8.364], [9.685, 7.836, 5.51], [4.42, 9.186, 12.384], [9.345, 3.826, 11.629], [7.938, 6.506, 9.972], [3.878, 5.444, 12.936], [10.285, 0.507, 11.704], [0.581, 1.56, 12.789], [2.75, 2.437, 10.99], [8.677, 1.097, 9.842], [2.071, 1.542, 12.146], [4.376, 4.826, 8.284], [4.032, 3.788, 13.181], [6.309, 5.413, 12.072], [3.97, 3.205, 11.656], [0.604, 3.359, 9.283], [0.984, 4.418, 8.041], [3.187, 1.421, 9.825], [2.966, 8.876, 13.046], [9.368, 2.627, 7.534], [8.319, 8.046, 12.071], [7.318, 6.586, 5.379], [1.026, 5.926, 5.784], [5.529, 4.662, 5.924], [0.512, 2.958, 19.18], [3.431, 6.589, 21.573], [5.918, 1.342, 23.332], [3.431, 10.088, 21.574], [6.525, 6.557, 16.173], [5.96, 6.589, 21.375], [0.713, 6.585, 21.396], [4.646, 4.9, 19.738], [5.917, 4.84, 23.329], [3.118, 1.335, 23.392], [4.434, 8.286, 19.719], [8.358, 8.337, 23.395], [0.672, 4.835, 23.352], [5.918, 8.345, 23.325], [8.687, 3.082, 21.58], [2.467, 7.718, 15.04], [5.759, 6.735, 19.207], [3.733, 10.064, 19.078], [7.076, 8.231, 19.002], [8.446, 4.874, 15.75], [3.487, 9.936, 15.094], [5.96, 10.096, 21.371], [1.97, 6.586, 22.975], [4.547, 10.401, 17.354], [8.804, 8.115, 18.143], [7.225, 4.624, 13.77], [9.805, 1.334, 21.875], [5.617, 9.924, 15.313], [7.211, 10.087, 22.96], [2.046, 4.256, 18.806], [0.714, 10.087, 21.394], [2.059, 9.157, 18.629], [4.892, 6.533, 17.424], [1.969, 3.084, 22.975], [9.709, 4.496, 19.574], [9.802, 4.834, 21.878], [10.094, 8.368, 19.759], [7.21, 6.586, 22.962], [1.969, 10.086, 22.976], [8.687, 10.085, 21.578], [4.73, 1.404, 19.558], [10.184, 2.993, 17.374], [5.962, 3.085, 21.372], [9.812, 6.389, 15.563], [9.758, 9.856, 17.668], [7.311, 5.83, 18.098], [7.21, 3.083, 22.961], [3.118, 8.336, 23.392], [4.549, 4.838, 21.856], [8.629, 4.308, 17.822], [3.685, 3.247, 19.21], [0.715, 3.08, 21.393], [3.433, 3.087, 21.576], [5.821, 1.596, 17.579], [0.446, 10.17, 19.235], [7.693, 9.584, 14.12], [4.548, 8.34, 21.854], [4.55, 1.338, 21.855], [0.449, 1.155, 14.297], [0.674, 8.337, 23.352], [8.356, 4.833, 23.393], [10.13, 6.509, 17.533], [9.803, 8.336, 21.877], [6.942, 0.223, 16.63], [9.934, 1.341, 19.774], [5.232, 1.684, 15.392], [0.674, 1.338, 23.352], [8.36, 1.333, 23.394], [0.857, 5.527, 14.855], [8.688, 6.586, 21.583], [3.117, 4.838, 23.39], [5.532, 8.032, 15.322], [3.025, 3.421, 14.32], [1.437, 6.852, 13.003], [9.933, 7.916, 14.107], [7.385, 2.512, 14.629], [3.229, 5.513, 15.814], [9.236, 5.424, 12.126], [6.034, 2.421, 14.604], [4.282, 2.977, 17.387], [8.208, 7.778, 16.268], [9.086, 1.106, 16.062], [7.362, 2.812, 17.842], [2.051, 1.38, 18.974], [7.427, 0.826, 12.343], [2.956, 8.829, 14.523], [1.559, 6.721, 19.177], [2.626, 1.563, 15.8], [5.786, 5.076, 15.042]]}, "run_times": ["melt and quench of 2 cells with the learned potential PET-MAD, 64 runs (161 atoms): 2,542 to 6,473 s each on 4 vCPUs (AMD EPYC, Intel Xeon).", "r²SCAN relaxation, 127 runs (161 atoms): 115 to 875 s each on 16 vCPUs (AMD EPYC, Intel Xeon).", "HSE06 single point, 4 runs (161 atoms): 391 to 465 s each on 16 vCPUs (AMD EPYC)."]}